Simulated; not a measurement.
{"formula": "HfGa2", "space_group": "I4_1/amd", "property": "pair of antisites", "of": {"defect": "Ga and Hf on each other's sites", "charge": 0}, "method": {"name": "r²SCAN supercell, relaxed in a fixed cell", "program": "dft", "known_error": "It wasn't checked against measurement; in our tests larger cells changed it by up to 0.52 eV, and may change it by more where the two atoms aren't neighbours or leave their sites."}, "notes": ["Two nearby atoms of unlike elements, from among Ga and Hf, were exchanged in a supercell of 108 atoms that repeats every 12.1 Å, and all atoms were relaxed in the fixed cell.", "An element's sites are numbered in the order in which the structure lists them.", "The values leave out spin–orbit coupling."], "structure": {"origin_choice": 2, "cell": {"a": 4.032, "c": 25.369}, "sites": [["Hf", "8e", 0, 0.25, 0.2997], ["Ga", "8e", 0, 0.25, 0.1242], ["Ga", "8e", 0, 0.25, 0.7865]], "relaxed_in": "r²SCAN", "starting_structure": "a measured one from the Crystallography Open Database"}, "values": {"energy_to_exchange_two_nearby_atoms_eV": 2.45}, "ground_state": {"method": "r²SCAN", "program": "dft", "energy_above_hull_meV_per_atom": 0, "magnetic_order": "none"}, "notes_on_the_results": {"notes": ["The cheapest pair is Ga1–Hf (2.79 Å), whose exchange takes 2.45 eV.", "The mean distance to the atoms that were nearest to each site goes from 2.88 to 2.92 Å with Hf on Ga1's site (3 Hf and 9 Ga, which end at 2.75 to 3.13 Å) and from 2.85 to 2.87 Å with Ga on Hf's site (1 Hf and 9 Ga, which end at 2.76 to 2.97 Å).", "The final run's finer k-points lowered the swap's energy by 0.13 eV, which is included. A learned potential (PET-OMat) gave DFT its first guesses, and found no other low minimum by pushing the atoms around this pair, leaving aside any in which it goes back. Also relaxed: Ga1–Hf (2.76 Å), 0.34 eV higher; Ga2–Hf (2.87 Å), 0.54 eV higher; Ga2–Hf (2.97 Å), 0.88 eV higher. That comparison is only on the relaxation's coarser k-points."]}, "run_times": {"this_property": ["The learned potential PET-OMat, relaxations of a supercell with an antisite pair (108 atoms, 4 defect positions): 33 s on 16 vCPUs (AMD EPYC).", "r²SCAN relaxation in a fixed cell, 5 runs (108 atoms, 16 k-points): from 2.7 min (4 steps) to 5.4 min (5 steps) on 16 vCPUs (AMD EPYC), summing to 19 min.", "r²SCAN single point, 2 runs (12 atoms): 10 s (144 k-points) and 24 s (675 k-points) on 4 vCPUs (AMD EPYC).", "r²SCAN single point (108 atoms, 75 k-points): 12 min on 16 vCPUs (AMD EPYC).", "Together these used 8.3 vCPU-hours.", "Its runs, timed or not, include those on the perfect crystal."]}}